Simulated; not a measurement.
{"formula": "Cu2AgZn8", "space_group": "C2/m", "property": "relaxed structure and formation energy", "method": {"name": "r²SCAN", "program": "dft", "known_error": "On alloys and other crystals with few anions or none in our tests, it missed measured formation enthalpies by 0.05 eV per atom and volumes by 1.5% on average. Its competing phases and elements may have used any of our builds. Put on one zero, their energies agreed within 0.13 meV per atom in nine of ten, but about one magnetic run in fifty ended in another state."}, "notes": ["A learned potential took the relaxation's first steps, and DFT finished it. No distortion of lower symmetry was looked for, except any that an order of spins or orbitals brings, so the crystal may be unstable against one.", "The hull is built from a list of measured and predicted phases of these elements, in the same method. Most of those were relaxed by a learned potential and then loosely by DFT, which in a few left the potential's cell as it was.", "In our tests the cohesive energies of 22 transition metals missed by 0.4 eV per atom on average, and a compound carries its elements' errors in proportion.", "The states at the Fermi level are averaged over about 0.1 eV.", "A label such as Zn1 counts that element's sites, in the structure's order.", "The formation energy is relative to fcc Cu, fcc Ag and hcp Zn.", "Our list of phases has no other structure of this formula, so none was compared."], "structure": {"cell": {"a": 13.705, "b": 3.767, "c": 6.069, "beta": 106.49}, "sites": [["Cu", "4i", 0.2716, 0, 0.3589], ["Ag", "2a", 0, 0, 0], ["Zn", "4i", 0.0987, 0, 0.4653], ["Zn", "4i", 0.1851, 0, 0.9121], ["Zn", "4i", 0.3569, 0, 0.8008], ["Zn", "4i", 0.4508, 0, 0.2791]], "relaxed_in": "r²SCAN", "before_relaxation": {"source": "a calculated one from the Alexandria database", "space_group": "C2/m", "cell": {"a": 13.806, "b": 3.922, "c": 6.178, "beta": 108.21}, "sites": [["Cu", "4i", 0.2712, 0, 0.358], ["Ag", "2a", 0, 0, 0], ["Zn", "4i", 0.0994, 0, 0.4667], ["Zn", "4i", 0.1854, 0, 0.9139], ["Zn", "4i", 0.3569, 0, 0.7981], ["Zn", "4i", 0.4497, 0, 0.278]]}}, "values": {"formation_energy_eV_per_atom": -0.035, "energy_above_hull_meV_per_atom": 45, "cohesive_energy_eV_per_atom": 2.07, "band_gap_eV": 0.0, "states_at_fermi_level_per_eV_per_atom": 0.2, "unenhanced_sommerfeld_coefficient_mJ_per_K2_per_mol_of_atoms": 0.48, "density_g_per_cm3": 8.38, "volume_Å3_per_atom": 13.66, "magnetic_order": "none", "dimensions_of_bonding": 3, "is_polar": false, "nearest_neighbours_Å": {"Cu–Zn": 2.57, "Zn–Zn": 2.6, "Ag–Zn": 2.74}, "neighbours": {"Cu": "10 Zn at 2.57 to 2.68 Å and 2 Cu at 2.72 Å [cuboctahedron]", "Ag": "12 Zn (10 at 2.74 and 2 at 2.76 Å) [cuboctahedron]", "Zn1": "3 Cu (2 at 2.60 and 1 at 2.63 Å), 8 Zn at 2.63 to 2.85 Å and 1 Ag at 2.76 Å [cuboctahedron]", "Zn2": "8 Zn at 2.60 to 2.74 Å, 3 Cu (1 at 2.63 and 2 at 2.68 Å) and 1 Ag at 2.74 Å [cuboctahedron]", "Zn3": "3 Cu (2 at 2.57 and 1 at 2.60 Å), 7 Zn at 2.63 to 2.82 Å and 2 Ag at 2.74 Å [cuboctahedron]", "Zn4": "1 Cu at 2.63 Å, 9 Zn at 2.64 to 2.82 Å and 2 Ag at 2.74 Å [cuboctahedron]"}, "shortest_distances_of_other_pairs_Å": {"Cu–Ag": 3.74, "Ag–Ag": 3.77}, "lowest_mixture_of_other_formulas": [{"formula": "Cu17Zn35", "space_group": "P1", "share_of_atoms": 0.556, "formation_energy_eV_per_atom": -0.115, "structure_is_from": "the Materials Project"}, {"formula": "AgZn5", "space_group": "P-62m", "share_of_atoms": 0.342, "formation_energy_eV_per_atom": -0.032, "structure_is_from": "OQMD"}, {"formula": "AgZn2", "space_group": "Fd-3m", "share_of_atoms": 0.102, "formation_energy_eV_per_atom": -0.048, "structure_is_by_analogy": true}], "energy_above_that_mixture_meV_per_atom": 45}, "notes_on_the_results": {"notes": ["No lower state came from starting with parallel spins."]}, "run_times": {"relaxation_and_ground_state": ["The learned potential PET-MAD, first guess at the structure, which DFT may not use (11 atoms): 10 s on 4 vCPUs (Intel Xeon).", "r²SCAN single point, 2 runs (11 atoms): 13 s (225 k-points, light settings) and 14 s (72 k-points, spin-polarised) on 4 vCPUs (AMD EPYC).", "r²SCAN single point, 3 runs (11 atoms): from 8 s (225 k-points, spin-polarised, light settings) to 13 s (640 k-points) on 16 vCPUs (AMD EPYC), summing to 30 s.", "r²SCAN relaxation, 2 runs (11 atoms): 13 s (270 k-points, 5 steps) and 34 s (640 k-points, 8 steps) on 16 vCPUs (AMD EPYC).", "r²SCAN single point with band energies (11 atoms, 336 k-points, bands at 404 k-points): 14 s on 16 vCPUs (AMD EPYC).", "Together these used 27 vCPU-minutes."]}}